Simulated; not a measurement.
{"formula": "TlGeICl2", "space_group": "Cm", "property": "effective masses", "method": {"name": "r²SCAN+rVV10 without spin–orbit coupling or phonons, as the bare bands' conductivity masses, averaged over each edge's carriers at 300 K", "program": "The DFT code and BoltzTraP2 26.3.1", "known_error": "In our tests against HSE06 with spin–orbit coupling, r²SCAN's mean masses were 8% off for the electrons of 12 semiconductors and 13% off for the holes of nine, which were mostly too light."}, "notes": ["A carrier's mass is the harmonic mean over directions.", "The distance to the next band is the least at one k-point, among the states within 0.1 eV of the edge.", "Spin–orbit coupling on its heavy atoms can change the masses markedly.", "Coordinates of k are in the reciprocal axes of the conventional cell.", "The remaining notes are on the crystal's structure and ground state.", "Without spin–orbit coupling, the gap in r²SCAN+rVV10 of a halide of Tl or Pb is typically about 10% too narrow."], "caution": "The crystal's structure or ground state is in some doubt; see the notes after the results.", "values": {"electron_mass_mₑ": 0.15, "electron_masses_by_direction_mₑ": {"along c": 0.055, "normal to the bc plane": 1.6, "along b": 1.7}, "electron_density_of_states_mass_mₑ": 0.69, "effective_density_of_conduction_states_at_300_K_per_cm3": 1.4e+19, "conduction_bottom_at": "zone-boundary point k = (1, 0, −0.5)", "distance_to_the_next_conduction_band_eV": 0.7, "hole_mass_mₑ": 0.14, "hole_masses_by_direction_mₑ": {"at 3° from c": 0.07, "at 3° from the normal to the bc plane": 0.27, "along b": 0.29}, "hole_density_of_states_mass_mₑ": 0.17, "effective_density_of_valence_states_at_300_K_per_cm3": 1.7e+18, "valence_top_at": "zone-boundary point k = (1, 0, −0.5)", "distance_to_the_next_valence_band_eV": 2.11}, "structure": {"cell": {"a": 7.579, "b": 7.351, "c": 5.969, "beta": 93.04}, "sites": [["Tl", "2a", 0, 0, 0], ["Ge", "2a", 0.5057, 0, 0.6282], ["I", "2a", 0.4775, 0, 0.1494], ["Cl", "4b", 0.2164, 0.263, 0.66]], "relaxed_in": "r²SCAN+rVV10", "starting_structure": "a calculated one, made by putting other elements into a structure from the Materials Project or the Crystallography Open Database and relaxing it with the learned potential PET-OMat"}, "ground_state": {"method": "r²SCAN+rVV10", "program": "dft", "energy_above_hull_meV_per_atom": 48, "magnetic_order": "none"}, "notes_on_the_results": {"notes": ["The remaining notes are on the crystal's structure and ground state.", "The crystal's strongest bonds, judged by their lengths, formed layers before its relaxation, and now form a three-dimensional network."]}, "run_times": {"this_property": ["r²SCAN+rVV10 single point with band energies, 3 runs (5 atoms, 54 k-points): from 12 s (bands at 1 k-point) to 27 s (bands at 174 k-points) on 4 vCPUs (Intel Xeon), summing to 66 s.", "r²SCAN+rVV10 single point with band energies, 3 runs (5 atoms, 54 k-points): from 9 s to 18 s (both of those: bands at 320 k-points) on 16 vCPUs (Intel Xeon), summing to 37 s.", "BoltzTraP2, band interpolation and Boltzmann transport (5 atoms, 2 bands, 508 irreducible k-points): 3 s on 4 vCPUs (AMD EPYC).", "Together these used 14 vCPU-minutes."]}}